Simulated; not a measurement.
{"formula": "RbAg(NO3)2", "space_group": "P2_1/c", "property": "Bader charges", "method": {"name": "r²SCAN, with Bader's analysis of the density", "program": "our DFT code", "known_error": "In our tests on over 100 crystals, our DFT code's and VASP's mean charges of an element differed by 0.01 e in the median, and by about 0.3 e at most, in perchlorates, where our DFT code's match a calculation with all the electrons."}, "notes": ["A Bader charge is not an oxidation state: in a salt it's usually smaller, and in an alloy it also counts how the atoms share the space.", "Our own script averages the atoms' charges, and gives any maximum of the density on a bond between two like atoms of a non-metal or metalloid to those atoms.", "The remaining notes are on the crystal's structure and ground state.", "r²SCAN puts Cu's and Ag's filled d levels too high, so such a compound's gap is typically 0.8 to 1.5 eV too narrow, and can close."], "values": {"mean_charges_e": {"Rb": 0.91, "Ag": 0.78, "N": 0.89, "O": -0.58}, "mean_basin_volumes_Å3": {"Rb": 25.4, "Ag": 19.4, "N": 5.5, "O": 14.5}}, "structure": {"cell": {"a": 8.239, "b": 5.036, "c": 14.102, "beta": 95.58}, "sites": [["Rb", "4e", 0.2358, 0.0475, 0.4385], ["Ag", "4e", 0.3032, 0.5739, 0.2225], ["N", "4e", 0.0639, 0.1318, 0.1687], ["N", "4e", 0.4385, 0.0354, 0.1047], ["O", "4e", 0.0693, 0.519, 0.3516], ["O", "4e", 0.0889, 0.1439, 0.6317], ["O", "4e", 0.1733, 0.0305, 0.225], ["O", "4e", 0.3311, 0.5424, 0.5432], ["O", "4e", 0.4763, 0.225, 0.6124], ["O", "4e", 0.489, 0.132, 0.8382]], "relaxed_in": "r²SCAN", "starting_structure": "a measured one from the Crystallography Open Database"}, "ground_state": {"method": "r²SCAN", "program": "our DFT code", "energy_above_hull_meV_per_atom": 0, "magnetic_order": "none"}, "run_times": {"this_property": ["Our DFT code, r²SCAN single point with Bader charges (40 atoms, 72 k-points): 25 s on 16 vCPUs (AMD EPYC)."]}}